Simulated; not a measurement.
{"material": "amorphous SiO₂/largely crystalline HfO₂ with an oxide layer of 75% W and 25% Rb", "family": "dipole layers between amorphous silica and largely crystalline hafnia", "design": {"dopant": "W", "codopant": "Rb", "share": 25}, "added_cations_1e14_per_cm2": {"Rb": 1.81, "W": 5.44}, "method": "Learned potentials made this structure. NEP89 quenched the two films, and PET-MAD relaxed them, and then, with every mass set to 25 u, melted the middle of the stack at 5000 K, held it at 3200 K for 4.5 ps, cooled it to 1400 K in 9 ps and then to 100 K, and relaxed it. r²SCAN at 500 eV (PAW, Γ point, dipole correction) then relaxed it for up to 12 steps, towards 0.12 eV/Å. Atoms tagged 0 stayed where the potentials put them, and those tagged 2 moved as one body. The undoped stacks' and crystalline oxides' values were calculated beforehand in the DFT code, with the same PAW files. A threshold shift is the vacuum step of a blank, which is the same stack with a layer of HfO₂, less this stack's.", "check_against_measurements": "This method missed its check: for six elements, differences between mean shifts were 0.32 V off, where 0.25 was allowed and predicting no change gives 0.44. That supports a large change's direction, and not its size. The other quantities are unchecked. No measured shift was compared for Rb. No measured shift was compared for W.", "limits": "There is no silicon channel, gate metal or fixed charge, and the layer was put at the interface by hand. The potentials have no explicit long-range electrostatics. PET-MAD's energies favour large dipoles more than r²SCAN's do, so it probably exaggerates differences between layers. The slab's free faces can set its gap. The melt's height is fixed by an assumed volume for each oxide, which the added thickness mostly repeats.", "note": "This is one small glass. Its step scatters from glass to glass by 0.6 to 1.2 V, depending on the layer, so only the mean of many is a prediction. A state's shares are as the DFT code divides it among the atoms, and another division would give other shares.", "zero_of_the_shifts": "The blank only adds HfO₂ to HfO₂, which should shift nothing, yet its vacuum step lies 0.26 ± 0.05 V from that of the stack with no layer, for an unknown cause. So the zero of these shifts is unsure by about that much, and those from the blank were mostly more negative than the measured ones.", "threshold_shift_of_all_cells_V": {"mean": -0.943, "standard_error": 0.091, "cells": 125, "mean_from_the_stack_with_no_layer": -0.665}, "r2SCAN": {"vacuum_step_hafnia_less_silica_eV": -0.72, "slab_gap_eV": 3.117, "highest_filled_state_shares": {"O": 0.94, "Si": 0.0, "Hf": 0.06, "W": 0.01, "Rb": 0.0}, "lowest_empty_state_shares": {"O": 0.41, "Si": 0.01, "Hf": 0.07, "W": 0.52, "Rb": 0.0}, "threshold_shift_V": -0.975, "largest_force_left_eV_per_angstrom": 1.206, "dopants": {"Rb": {"effective_coordination_number": 6.69, "oxygen_bond_angstrom": 2.918, "share_of_its_oxygens_on_Si": 0.33, "share_of_its_oxygens_on_Hf": 0.33}, "W": {"effective_coordination_number": 4.05, "oxygen_bond_angstrom": 1.8, "share_of_its_oxygens_on_Si": 0.27, "share_of_its_oxygens_on_Hf": 0.42}}, "Si_O_Si_bridges": 44, "oxygens_on_one_Si": 8, "O_O_bonds": 0}, "structure_from_the_learned_potentials": {"cell_angstrom": [10.5, 10.5, 30.0], "elements": "O O O O O Si Si O O O O O O O Si O O Si O O O Si Si Si Si O O Si O O O Si O Si O O O O O O O Si O O O Si O Si O O Si Si O O Si O Si O O Si Si O O O Si O Si O O Si O Si O O O O Hf Hf O Hf Hf O O O O O O O O Hf O O Hf Hf O Hf O Hf Hf O O O Hf O Hf Hf O Hf O Hf O O O O Hf O Hf Hf O Hf O Hf O Hf O O O O O O O O O O O O O O O Hf Hf Hf O O W W O O O O O O O O W Rb O O O O O O O O W W O O O W Rb", "tags": "000100001100000111100001011101001111100100100110101111101101001110011110211212212211111222212122211111211222112122121222111211122212112221212112111111111111111111111111111", "positions_angstrom": [[8.595, 2.858, 5.046], [7.49, 2.323, 7.357], [4.572, 2.184, 7.641], [3.197, 6.863, 11.955], [8.938, 7.068, 8.298], [7.246, 3.088, 5.948], [4.482, 1.883, 6.052], [7.182, 4.684, 6.23], [10.083, 4.59, 19.267], [4.994, 7.626, 10.116], [0.291, 10.341, 7.711], [3.583, 8.041, 5.594], [9.866, 8.601, 6.005], [5.073, 6.066, 6.159], [10.054, 2.414, 5.649], [7.509, 8.005, 10.461], [9.0, 5.347, 12.918], [4.074, 1.692, 9.14], [2.564, 0.99, 9.079], [5.875, 2.416, 5.368], [7.478, 7.368, 6.196], [3.532, 6.531, 6.199], [8.811, 2.454, 8.279], [3.973, 8.104, 11.287], [6.568, 6.095, 6.733], [0.701, 5.703, 8.857], [4.788, 0.215, 9.413], [3.441, 2.636, 12.018], [2.935, 6.519, 7.719], [2.942, 5.12, 10.066], [10.207, 0.818, 5.311], [3.209, 9.513, 6.182], [10.457, 2.838, 17.639], [8.713, 8.801, 11.234], [0.547, 9.847, 14.372], [5.334, 0.033, 14.393], [9.016, 1.185, 9.221], [2.65, 5.409, 5.385], [6.499, 6.269, 8.354], [4.086, 2.628, 10.463], [4.184, 0.282, 5.807], [2.167, 3.931, 5.926], [9.172, 5.761, 10.484], [8.343, 9.506, 7.823], [10.048, 2.59, 7.259], [9.587, 5.6, 8.919], [6.391, 4.352, 13.454], [9.527, 10.202, 8.721], [6.431, 5.651, 10.921], [0.786, 3.398, 5.222], [2.541, 5.446, 11.627], [4.132, 9.603, 13.875], [9.728, 9.4, 10.102], [2.93, 9.06, 10.463], [9.932, 6.155, 11.841], [2.064, 4.099, 7.56], [3.295, 10.018, 9.213], [4.679, 8.79, 12.568], [1.741, 9.798, 5.587], [6.424, 6.912, 9.884], [8.673, 8.107, 7.029], [3.147, 9.31, 7.784], [9.658, 7.741, 12.078], [7.144, 1.636, 13.659], [8.386, 0.613, 13.411], [3.262, 2.797, 5.521], [2.335, 5.307, 8.631], [3.791, 8.673, 15.222], [9.602, 9.953, 17.646], [5.588, 1.644, 14.223], [8.17, 9.935, 12.266], [0.245, 10.005, 6.121], [3.959, 2.778, 24.887], [5.161, 2.776, 21.214], [7.673, 4.463, 19.13], [1.518, 2.777, 24.947], [9.034, 1.014, 20.852], [2.667, 4.526, 24.522], [9.167, 8.026, 22.933], [0.82, 9.594, 19.471], [0.079, 6.276, 23.423], [9.208, 9.782, 24.883], [4.539, 6.196, 21.169], [10.389, 6.208, 21.302], [8.256, 7.898, 16.328], [2.48, 10.068, 20.492], [5.955, 7.994, 19.777], [9.207, 2.781, 24.886], [6.766, 2.779, 24.94], [2.666, 1.026, 24.521], [6.447, 1.029, 23.122], [6.707, 9.858, 17.418], [7.913, 4.528, 24.514], [3.854, 4.345, 20.709], [1.518, 9.775, 24.946], [0.08, 2.778, 23.417], [9.17, 1.035, 22.929], [1.047, 2.882, 19.549], [3.658, 1.142, 20.652], [7.77, 6.275, 21.118], [10.323, 2.839, 21.248], [8.892, 4.966, 16.436], [2.666, 8.025, 24.523], [4.841, 3.795, 18.857], [0.849, 6.312, 19.495], [5.329, 6.279, 23.413], [6.443, 4.529, 23.123], [7.914, 8.028, 24.515], [1.672, 9.112, 17.509], [6.287, 9.938, 19.457], [3.919, 1.029, 22.935], [5.11, 1.197, 19.035], [6.767, 6.279, 24.939], [3.96, 9.781, 24.893], [8.762, 7.939, 20.945], [3.918, 8.033, 22.936], [4.107, 8.107, 20.627], [7.916, 1.029, 24.513], [1.195, 1.028, 23.131], [0.082, 9.776, 23.416], [4.246, 9.164, 18.542], [8.813, 4.61, 20.918], [2.534, 2.753, 21.125], [5.329, 2.778, 23.414], [5.233, 2.31, 15.672], [0.123, 0.985, 19.556], [2.647, 1.884, 18.765], [1.193, 4.529, 23.136], [1.52, 6.276, 24.954], [3.962, 6.279, 24.89], [10.285, 9.672, 21.285], [6.768, 9.779, 24.941], [2.246, 7.636, 19.879], [10.026, 7.918, 19.33], [9.164, 4.534, 22.931], [3.916, 4.532, 22.933], [9.208, 6.278, 24.894], [7.821, 2.817, 21.128], [1.195, 8.023, 23.134], [4.132, 2.352, 17.396], [5.328, 9.779, 23.417], [6.559, 2.747, 19.53], [7.656, 1.044, 19.387], [6.445, 8.03, 23.124], [1.148, 0.845, 13.684], [7.419, 4.608, 12.115], [0.974, 6.072, 17.386], [5.007, 9.973, 21.185], [7.537, 2.694, 17.442], [7.789, 9.675, 20.872], [3.11, 3.996, 16.754], [0.95, 5.67, 11.895], [2.025, 1.876, 12.173], [8.895, 4.111, 8.712], [3.356, 9.206, 16.986], [10.337, 7.215, 14.849], [3.156, 4.207, 12.41], [8.419, 10.348, 14.893], [3.555, 0.428, 16.689], [4.608, 2.146, 13.024], [7.706, 3.102, 11.361], [2.832, 10.387, 13.443], [2.192, 4.757, 19.611], [1.458, 1.852, 15.028], [2.517, 5.683, 16.545], [8.276, 9.609, 16.566], [9.813, 1.333, 13.137], [2.242, 5.954, 14.876], [3.619, 6.979, 17.13], [8.926, 3.802, 17.701], [6.306, 6.22, 17.385]]}, "structure_after_r2SCAN": {"cell_angstrom": [10.5, 10.5, 30.0], "elements": "O O O O O Si Si O O O O O O O Si O O Si O O O Si Si Si Si O O Si O O O Si O Si O O O O O O O Si O O O Si O Si O O Si Si O O Si O Si O O Si Si O O O Si O Si O O Si O Si O O O O Hf Hf O Hf Hf O O O O O O O O Hf O O Hf Hf O Hf O Hf Hf O O O Hf O Hf Hf O Hf O Hf O O O O Hf O Hf Hf O Hf O Hf O Hf O O O O O O O O O O O O O O O Hf Hf Hf O O W W O O O O O O O O W Rb O O O O O O O O W W O O O W Rb", "tags": "000100001100000111100001011101001111100100100110101111101101001110011110211212212211111222212122211111211222112122121222111211122212112221212112111111111111111111111111111", "positions_angstrom": [[8.595, 2.858, 5.046], [7.49, 2.323, 7.357], [4.572, 2.184, 7.641], [3.33, 6.767, 11.894], [8.938, 7.068, 8.298], [7.246, 3.088, 5.948], [4.482, 1.883, 6.052], [7.182, 4.684, 6.23], [11.412, 4.224, 18.909], [5.057, 7.582, 9.971], [0.291, 10.341, 7.711], [3.583, 8.041, 5.594], [9.866, 8.601, 6.005], [5.073, 6.066, 6.159], [10.054, 2.414, 5.649], [7.61, 7.978, 10.489], [9.141, 5.31, 12.926], [4.183, 1.631, 9.121], [2.645, 0.976, 9.16], [5.875, 2.416, 5.368], [7.478, 7.368, 6.196], [3.532, 6.531, 6.199], [8.811, 2.454, 8.279], [4.077, 8.011, 11.165], [6.568, 6.095, 6.733], [0.726, 5.727, 8.871], [4.867, 0.134, 9.351], [3.828, 2.541, 11.96], [2.935, 6.519, 7.719], [3.013, 5.032, 10.014], [10.207, 0.818, 5.311], [3.209, 9.513, 6.182], [11.656, 2.391, 17.368], [8.896, 8.709, 11.205], [0.823, 9.858, 14.626], [5.843, -0.009, 13.946], [9.016, 1.18, 9.222], [2.65, 5.409, 5.385], [6.499, 6.269, 8.354], [4.366, 2.606, 10.39], [4.184, 0.282, 5.807], [2.167, 3.931, 5.926], [9.277, 5.719, 10.514], [8.343, 9.506, 7.823], [10.048, 2.59, 7.259], [9.609, 5.599, 8.915], [6.612, 4.259, 13.386], [9.527, 10.202, 8.721], [6.52, 5.666, 10.926], [0.786, 3.398, 5.222], [2.686, 5.316, 11.585], [4.681, 9.436, 13.73], [9.838, 9.347, 10.039], [2.978, 8.988, 10.442], [10.093, 6.087, 11.865], [2.064, 4.099, 7.56], [3.344, 9.984, 9.217], [4.947, 8.715, 12.315], [1.741, 9.798, 5.587], [6.518, 6.904, 9.873], [8.673, 8.107, 7.029], [3.147, 9.31, 7.784], [9.921, 7.687, 12.001], [7.71, 1.645, 13.295], [8.876, 0.53, 13.317], [3.262, 2.797, 5.521], [2.335, 5.307, 8.631], [4.813, 8.314, 14.922], [11.07, 9.519, 17.261], [6.2, 1.584, 13.908], [8.477, 9.831, 12.268], [0.245, 10.005, 6.121], [5.314, 2.316, 24.557], [6.502, 2.327, 20.905], [8.99, 4.089, 18.832], [2.873, 2.316, 24.618], [10.328, 0.624, 20.546], [4.022, 4.065, 24.192], [10.522, 7.565, 22.603], [2.012, 9.25, 19.115], [1.434, 5.814, 23.093], [10.563, 9.32, 24.553], [6.055, 5.694, 20.855], [11.744, 5.742, 20.997], [9.691, 7.791, 15.356], [3.748, 9.648, 20.036], [7.712, 7.576, 19.617], [10.562, 2.319, 24.556], [8.121, 2.317, 24.61], [4.021, 0.565, 24.191], [7.802, 0.568, 22.792], [8.375, 9.155, 17.18], [9.268, 4.067, 24.184], [5.177, 3.883, 20.424], [2.872, 9.313, 24.616], [1.435, 2.317, 23.087], [10.525, 0.573, 22.6], [2.344, 2.492, 19.236], [4.968, 0.632, 20.372], [9.115, 5.792, 20.948], [11.675, 2.437, 20.926], [10.239, 4.583, 16.093], [4.021, 7.564, 24.193], [6.119, 3.366, 18.596], [2.229, 5.931, 19.251], [6.684, 5.817, 23.083], [7.798, 4.068, 22.793], [9.269, 7.566, 24.185], [3.095, 8.578, 17.335], [7.715, 9.539, 19.115], [5.274, 0.568, 22.606], [6.426, 0.742, 18.752], [8.122, 5.818, 24.609], [5.315, 9.32, 24.563], [9.919, 7.536, 20.624], [5.273, 7.571, 22.606], [5.64, 7.56, 20.311], [9.271, 0.568, 24.183], [2.55, 0.566, 22.802], [1.437, 9.315, 23.086], [5.809, 8.518, 18.301], [10.18, 4.203, 20.6], [3.874, 2.272, 20.8], [6.684, 2.317, 23.084], [6.12, 2.132, 15.409], [1.364, 0.603, 19.23], [3.878, 1.415, 18.449], [2.548, 4.068, 22.806], [2.874, 5.814, 24.624], [5.317, 5.817, 24.56], [11.599, 9.246, 20.955], [8.122, 9.318, 24.611], [3.782, 7.039, 19.669], [11.322, 7.482, 19.079], [10.519, 4.073, 22.601], [5.27, 4.071, 22.603], [10.563, 5.816, 24.564], [9.161, 2.403, 20.793], [2.55, 7.561, 22.804], [5.357, 1.948, 17.233], [6.683, 9.318, 23.087], [7.882, 2.353, 19.222], [8.99, 0.669, 19.012], [7.8, 7.568, 22.794], [1.619, 0.692, 13.676], [7.597, 4.606, 12.031], [2.384, 5.795, 17.124], [6.338, 9.48, 20.851], [8.752, 2.378, 17.122], [9.116, 9.401, 20.66], [4.209, 3.546, 16.649], [1.101, 5.529, 11.921], [2.585, 1.522, 12.178], [8.905, 4.13, 8.682], [4.761, 8.66, 16.808], [12.133, 7.316, 14.472], [3.298, 4.047, 12.332], [8.907, 10.541, 14.852], [5.013, -0.114, 16.6], [5.08, 2.178, 12.89], [7.907, 3.157, 11.182], [3.198, 10.02, 13.727], [3.495, 4.305, 19.356], [1.877, 1.884, 14.85], [3.882, 5.258, 16.304], [9.778, 9.352, 16.049], [10.384, 1.067, 12.932], [3.58, 5.436, 14.634], [5.103, 6.521, 16.794], [10.195, 3.434, 17.376], [7.945, 6.216, 16.994]]}, "run_times": ["melt and quench of 2 cells with the learned potential PET-MAD, 64 runs (171 atoms): 2,789 to 5,677 s each on 4 vCPUs (AMD EPYC, Intel Xeon).", "r²SCAN relaxation, 128 runs (171 atoms): 146 to 1,477 s each on 16 vCPUs (AMD EPYC, Intel Xeon).", "HSE06 single point, 4 runs (171 atoms): 483 to 1,180 s each on 16 vCPUs (AMD EPYC, Intel Xeon)."]}